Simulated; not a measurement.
{"formula": "GdCr3(BO3)4", "space_group": "R32", "property": "relaxed structure and formation energy", "method": {"name": "r²SCAN+U (U = 1 eV on Cr)", "program": "dft", "known_error": "On oxides and halides with a U in our tests, it missed measured formation enthalpies by 0.03 eV per atom and volumes by 1% on average. Its competing phases and elements may have used any of our builds. Put on one zero, their energies agreed within 0.13 meV per atom in nine of ten, but about one magnetic run in fifty ended in another state."}, "notes": ["A learned potential took the relaxation's first steps, and DFT finished it. No distortion of lower symmetry was looked for, except any that an order of spins or orbitals brings, so the crystal may be unstable against one.", "The hull is built from a list of measured and predicted phases of these elements, in the same method. Most of those were relaxed by a learned potential and then loosely by DFT, which in a few left the potential's cell as it was.", "The energies of the metals with a U, and of O₂, F₂ and Cl₂, each have a shift that is fitted to measured formation enthalpies.", "A label such as B1 counts that element's sites, in the structure's order.", "Our list of phases has no other structure of this formula, so none was compared.", "In our tests on oxides, the gap in r²SCAN with a U missed measured ones by 0.5 eV on average, and was about as often too wide as too narrow.", "r²SCAN+U can choose the wrong magnetic order, or give one to a crystal that really has none."], "structure": {"cell": {"a": 9.497, "c": 7.505}, "sites": [["Gd", "3a", 0, 0, 0], ["Cr", "9d", 0.4448, 0, 0], ["B", "3b", 0, 0, 0.5], ["B", "9e", 0.5567, 0, 0.5], ["O", "9e", 0.145, 0, 0.5], ["O", "9e", 0.4112, 0, 0.5], ["O", "18f", 0.0289, 0.8139, 0.1832]], "relaxed_in": "r²SCAN+U (U = 1 eV on Cr)", "before_relaxation": {"source": "a calculated one from the Materials Project", "space_group": "R32", "cell": {"a": 9.627, "c": 7.609}, "sites": [["Gd", "3a", 0, 0, 0], ["Cr", "9d", 0.4478, 0, 0], ["B", "3b", 0, 0, 0.5], ["B", "9e", 0.5531, 0, 0.5], ["O", "9e", 0.144, 0, 0.5], ["O", "9e", 0.4085, 0, 0.5], ["O", "18f", 0.0246, 0.8131, 0.1833]]}}, "values": {"formation_energy_eV_per_atom": -2.754, "energy_above_hull_meV_per_atom": 9, "band_gap_eV": 3.19, "gap_is_direct": false, "least_direct_gap_eV": 3.25, "density_g_per_cm3": 4.66, "volume_Å3_per_atom": 9.77, "magnetic_order": "ferromagnetic", "kind_of_order_is_decided_in_this_method": true, "net_moment_μB_per_formula_unit": 16.0, "dimensions_of_bonding": 3, "is_polar": false, "nearest_neighbours_Å": {"B–O": 1.37, "Cr–O": 1.96, "Gd–O": 2.36}, "neighbours": {"Gd": "6 O at 2.36 Å [distorted GdO₆ trigonal prism; 6 more O at 3.13 Å]", "Cr": "6 O (2 at 1.96 and 4 at 2.00 Å) [CrO₆ octahedron, angles 78 to 99°]", "B1 and B2": "3 O at 1.37 to 1.38 Å", "O1 and O2": "1 B at 1.38 Å and 2 Cr at 2.00 Å", "O3": "1 B at 1.37 Å, 1 Cr at 1.96 Å (B–O–Cr 132°) and 1 Gd at 2.36 Å"}, "shortest_distances_of_other_pairs_Å": {"Cr–Cr": 3.1, "Gd–Cr": 3.75}, "lowest_mixture_of_other_formulas": [{"formula": "CrBO3", "space_group": "R-3c", "share_of_atoms": 0.75, "formation_energy_eV_per_atom": -2.55, "structure_is_from": "the Materials Project"}, {"formula": "GdBO3", "space_group": "C2/c", "share_of_atoms": 0.25, "formation_energy_eV_per_atom": -3.399, "structure_is_from": "the Materials Project"}], "energy_above_that_mixture_meV_per_atom": 9}, "measured": ["The measured magnetic order of its Cr atoms is antiferromagnetic, at 4.2 K, by antiferromagnetic resonance, on a single crystal (Bludov et al., arXiv:2005.13045, 2020).", "The measured Néel temperature of its Cr atoms is 7.15 ± 0.5 K, from the heat capacity, on a single crystal (Bludov et al., arXiv:2005.13045, 2020).", "A real order can be non-collinear, or repeat over a longer distance than any of the few arrangements that are calculated."], "notes_on_the_results": {"notes": ["Through its 6 O, Gd shares corners with 6 Cr and 6 B. Through its 6 O, Cr shares edges with 2 Cr, and corners with 2 Gd and 6 B. Through its 3 O, B1 shares corners with 6 Cr. Through its 3 O, B2 shares corners with 2 Gd and 4 Cr.", "The formation energy is relative to ferromagnetic hcp Gd, Cr's fitted energy, α-rhombohedral B and O₂'s fitted energy.", "The relaxed crystal is itself among the listed phases, one from the Materials Project, and the Materials Project or the COD lists a sample in its space group.", "Occupations of the d shells' natural orbitals, out of 1 for each spin, with U = 1 eV on Cr: Cr, majority 0.98 × 3, 0.29 × 2 and minority 0.23, 0.22, 0.08 × 2, 0.07.", "The band gap is indirect, from a point near k = (0, 0, 0.87) to Γ. Both edges of the gap belong to the majority spin. The least direct gap within one spin lies at Γ. Here k is in the reciprocal axes of the conventional cell."]}, "run_times": {"relaxation_and_ground_state": ["r²SCAN+U single point, 8 runs (spin-polarised): from 17 s to 26 s (both of those: 20 atoms, 54 k-points, light settings) on 4 vCPUs (AMD EPYC), summing to 3.0 min.", "r²SCAN+U single point, 10 runs (spin-polarised): from 14 s (20 atoms, 6×6×6 k-mesh) to 1.7 min (40 atoms, 128 k-points) on 16 vCPUs (AMD EPYC), summing to 5.1 min.", "r²SCAN+U relaxation (20 atoms, 54 k-points, spin-polarised, 6 steps): 14 s on 16 vCPUs (AMD EPYC).", "r²SCAN+U single point with band energies, 2 runs (20 atoms, 256 k-points, spin-polarised): 17 s (bands at 9 k-points) and 32 s (bands at 64 k-points) on 16 vCPUs (AMD EPYC).", "Together these used 1.8 vCPU-hours."]}}